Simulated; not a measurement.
{"formula": "Ba3Pu4O12", "space_group": "C2/m", "property": "magnetic ordering temperature, exchange couplings and magnons", "method": {"name": "r²SCAN+U (U = 1 eV on Pu) fit to collinear orders' energies, with a classical Monte Carlo", "program": "The DFT code and UppASD 6.0.2", "known_error": "Our tests had too few crystals with such spins to give its error."}, "notes": ["The couplings are from the energies of collinear orders, with the relaxed crystal held. 46 runs were made, in cells of up to 38 atoms. The k-meshes have 18 to 27 points.", "The Curie–Weiss temperature is much rougher than an ordering temperature, and can have the wrong sign where couplings compete.", "With a U the couplings and magnons may still be too strong. Classical spins order too low, which can hide that in the temperature.", "An element's sites are numbered as they come in the structure.", "The remaining notes are on the crystal's structure and ground state.", "With spin–orbit coupling a gap in r²SCAN+U is usually too narrow, so it needn't be nearer the real one than the gap without.", "r²SCAN+U can choose the wrong magnetic order, or give one to a crystal that really has none.", "With a U, an order of the f orbitals can distort a crystal far more than it really does."], "caution": "Some of these results are doubtful; see the notes after them.", "values": {"neel_temperature_K": null}, "structure": {"cell": {"a": 12.19, "b": 8.672, "c": 8.675, "beta": 134.6}, "sites": [["Ba", "2a", 0, 0, 0], ["Ba", "2b", 0, 0.5, 0], ["Ba", "2c", 0, 0, 0.5], ["Pu", "4e", 0.25, 0.25, 0], ["Pu", "4f", 0.25, 0.25, 0.5], ["O", "4i", 0.214, 0, 0.4563], ["O", "4i", 0.2237, 0, 0.9833], ["O", "8j", 0.0069, 0.2583, 0.7859], ["O", "8j", 0.2423, 0.221, 0.7486]], "relaxed_in": "r²SCAN+U (U = 1 eV on Pu)", "starting_structure": "a calculated one from the Alexandria database"}, "ground_state": {"method": "r²SCAN+U", "program": "dft", "energy_above_hull_meV_per_atom": 59, "magnetic_order": "antiferromagnetic"}, "notes_on_the_results": {"notes": ["The fit is too poor for any of the figures below to be given as a value. Such a misfit comes from couplings of more than two spins, from orbitals that are filled differently in different orders, or from longer couplings than could be fitted.", "They are fitted to E = −Σ J e·e over pairs of unit vectors, so a positive J favours parallel spins. There are 7 couplings, out to 6.1 Å, which take in those of longer bonds. Of the couplings, 3 are too small to tell from none, and taken as none. The fit has no separate term for 3 bonds within that reach, the shortest at 6.13 Å, so their couplings are either missing or taken in by others. The fit misses the energies by 1.8 meV per spin, where those energies span 22 meV per spin. The spins are Pu2 4.0 and Pu1 3.0 μB, by the orders' net moments. Spin–orbit coupling is left out, and the functional describes the f moments of Pu badly, so what follows may be far from the truth.", "The chief couplings in meV, each with the first atom's number of such neighbours and how their spins lie: Pu2–Pu2 −2.28 (2 at 4.34 Å, opposed); Pu1–Pu1 −4.21 (2 at 4.34 Å, opposed); Pu2–Pu1 +5.51 (2 at 4.34 Å, parallel), −1.26 (2 at 4.34 Å, opposed).", "All of one atom's couplings add up to: Pu2 +18.1, Pu1 +21.9 meV. In such a sum each counts as positive where it favours this order. In the model, parallel spins lie 9.0 meV per spin above this order, with the structure held.", "In the model this order is stable against every small turn, so no spiral, canting or other order lies lower.", "In a classical Monte Carlo (UppASD) it orders at 51 K, against 78 K in mean field. The Curie–Weiss temperature is +8.5 K for these classical spins.", "Magnons, by UppASD's linear spin-wave theory without anisotropy: their band is 19 meV wide, and long waves travel at 3.6 km/s in the fastest direction and 1.7 in the slowest.", "With the same couplings, quantum spins that all had one S would have mean-field and Curie–Weiss temperatures (S + 1)/S times as large as these classical ones. But the model's moments differ in size, and if the real spins do too, no such factor holds.", "The remaining notes are on the crystal's structure and ground state.", "The crystal's relaxation began in space group Im-3 with 19 atoms in the primitive cell, and didn't keep that symmetry.", "The ground state's moments on plutonium are the spins alone, without the orbital moments that spin–orbit coupling brings. The real moments on plutonium, and their order, may be quite different, or they may vanish."]}, "run_times": {"this_property": ["r²SCAN+U single point, 44 runs (spin-polarised): from 43 s (19 atoms, 3×3×3 k-mesh) to 19 min (38 atoms, 18 k-points) on 16 vCPUs, summing to 3.5 h.", "r²SCAN+U single point, 2 runs (19 atoms, 3×3×3 k-mesh, spin-polarised): 3.6 to 3.9 min each on 4 vCPUs (Intel Xeon).", "UppASD, classical Heisenberg Monte Carlo temperature scan with the model's ground state and spin waves (4 spins and 12 couplings per cell, supercells of some thousands of spins): 17 s on 16 vCPUs (AMD EPYC).", "Together these used 57 vCPU-hours."]}}